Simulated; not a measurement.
{"material": "amorphous SiO₂/largely crystalline HfO₂ with an oxide layer of 75% Gd and 25% Mg", "family": "dipole layers between amorphous silica and largely crystalline hafnia", "design": {"dopant": "Gd", "codopant": "Mg", "share": 25}, "added_cations_1e14_per_cm2": {"Gd": 5.44, "Mg": 1.81}, "method": "Learned potentials made this structure. NEP89 quenched the two films, and PET-MAD relaxed them, and then, with every mass set to 25 u, melted the middle of the stack at 5000 K, held it at 3200 K for 4.5 ps, cooled it to 1400 K in 9 ps and then to 100 K, and relaxed it. r²SCAN in VASP at 420 eV (PAW, Γ point, dipole correction) then relaxed it for up to 12 steps, towards 0.12 eV/Å. Atoms tagged 0 stayed where the potentials put them, and those tagged 2 moved as one body. A threshold shift is the vacuum step of a blank, which is the same stack with a layer of HfO₂, less this stack's. The learned potential is poor for open 4f shells, so it melted Y in place of Gd, and only the DFT relaxation tells the two apart. There Gd is trivalent, with its 4f electrons held in the core, so their levels are left out of the gap. Our DFT code has no PAW file of Eu, Gd or Yb with 4f in the core, so VASP calculated these cells. The undoped ones are our DFT code's.", "check_against_measurements": "This method missed its check: for six elements, differences between mean shifts were 0.32 V off, where 0.25 was allowed and predicting no change gives 0.44. That supports a large change's direction, and not its size. The other quantities are unchecked. Measured with Gd alone, in other stacks: about −0.35 V from a cap of unknown dose, though +0.11 V without the gate's silicon overlayer (Caraveo-Frescas et al., Applied Physics Letters, 2012).", "limits": "There is no silicon channel, gate metal or fixed charge, and the layer was put at the interface by hand. The potentials have no explicit long-range electrostatics. PET-MAD's energies favour large dipoles more than r²SCAN's do, so it probably exaggerates differences between layers. The slab's free faces can set its gap. The melt's height is fixed by an assumed volume for each oxide, which the added thickness mostly repeats.", "note": "This is one small glass. Its step scatters from glass to glass by 0.6 to 1.2 V, depending on the layer, so only the mean of many is a prediction. A state's shares are of its weight inside VASP's PAW spheres, and another division would give other shares.", "zero_of_the_shifts": "The blank only adds HfO₂ to HfO₂, which should shift nothing, yet its vacuum step lies 0.26 ± 0.05 V from that of the stack with no layer, for an unknown cause. So the zero of these shifts is unsure by about that much, and those from the blank were mostly more negative than the measured ones.", "threshold_shift_of_all_cells_V": {"mean": -0.456, "standard_error": 0.075, "cells": 126, "mean_from_the_stack_with_no_layer": -0.186}, "r2SCAN": {"vacuum_step_hafnia_less_silica_eV": -1.017, "slab_gap_eV": 4.507, "highest_filled_state_shares": {"O": 0.93, "Si": 0.0, "Hf": 0.05, "Gd": 0.02, "Mg": 0.0}, "lowest_empty_state_shares": {"O": 0.14, "Si": 0.0, "Hf": 0.86, "Gd": 0.0, "Mg": 0.0}, "threshold_shift_V": -0.567, "largest_force_left_eV_per_angstrom": 1.198, "dopants": {"Gd": {"effective_coordination_number": 5.71, "oxygen_bond_angstrom": 2.287, "share_of_its_oxygens_on_Si": 0.37, "share_of_its_oxygens_on_Hf": 0.63}, "Mg": {"effective_coordination_number": 3.88, "oxygen_bond_angstrom": 1.951, "share_of_its_oxygens_on_Si": 0.5, "share_of_its_oxygens_on_Hf": 0.5}}, "Si_O_Si_bridges": 43, "oxygens_on_one_Si": 10, "O_O_bonds": 0}, "structure_from_the_learned_potentials": {"cell_angstrom": [10.5, 10.5, 29.0], "elements": "O O Si O O O O Si O O O Si O O O Si O Si Si O O O O O O O Si O Si Si O O O Si O O Si O Si O Si O O O O Si O O Si O Si O O O O Si O O Si O O Si Si O O Si Si O Si Si O O O Hf O Hf O Hf Hf Hf Hf Hf O O O O O Hf O O O O O O O Hf O Hf O Hf O Hf O O Hf O Hf O Hf O O O Hf O O O O Hf O O O O O Hf O Hf Hf O O O Hf O Hf O O O O Hf O Hf O O O O O O O O O O Gd Gd Gd Mg O Gd Gd O O Mg O Gd O", "tags": "0111011001111001111101001101100101010000011001100000110001111011000011011112221212222212111212112221222111221211112221221212112112111111222221211111111111111111111", "positions_angstrom": [[8.967, 6.445, 8.286], [0.961, 9.357, 11.748], [2.226, 2.663, 11.995], [4.935, 6.828, 9.807], [9.405, 0.626, 8.172], [10.152, 4.181, 12.807], [9.184, 4.84, 10.41], [9.169, 3.607, 6.417], [5.308, 5.463, 5.458], [9.185, 4.487, 18.004], [7.903, 8.888, 12.543], [7.436, 7.469, 11.895], [3.128, 7.619, 11.562], [7.286, 8.563, 8.05], [1.901, 3.538, 7.699], [8.566, 9.331, 13.947], [7.333, 0.201, 9.574], [2.058, 4.302, 9.144], [8.928, 10.484, 9.548], [2.77, 9.601, 9.842], [4.008, 9.13, 7.539], [3.657, 4.659, 9.215], [6.119, 5.39, 7.891], [0.86, 5.498, 8.959], [3.287, 10.004, 12.463], [9.153, 1.916, 17.918], [3.455, 10.267, 8.534], [6.222, 2.574, 10.03], [2.528, 9.101, 11.358], [6.698, 5.622, 6.339], [3.082, 10.198, 5.377], [9.642, 0.595, 10.869], [2.336, 0.606, 7.71], [0.122, 0.213, 12.092], [7.866, 4.524, 5.992], [0.426, 2.528, 15.944], [9.377, 0.523, 6.545], [7.292, 7.122, 5.983], [1.704, 3.716, 6.096], [3.676, 7.601, 5.243], [1.979, 0.696, 6.115], [9.768, 10.476, 13.499], [5.828, 7.378, 12.186], [3.804, 6.419, 7.423], [4.608, 0.813, 9.057], [3.789, 3.419, 14.672], [5.621, 0.325, 11.386], [8.884, 2.026, 6.093], [8.414, 7.812, 8.96], [9.402, 3.874, 8.002], [4.685, 5.792, 8.614], [0.396, 0.261, 5.968], [1.877, 3.456, 10.596], [3.744, 2.013, 11.869], [2.661, 4.949, 5.533], [9.754, 5.168, 8.907], [0.123, 4.007, 5.735], [7.574, 3.899, 12.554], [5.979, 1.015, 9.942], [4.299, 5.281, 11.863], [7.625, 7.421, 10.306], [7.172, 8.71, 6.416], [8.89, 4.762, 12.045], [1.132, 1.494, 12.327], [8.358, 9.813, 6.047], [4.127, 9.036, 5.922], [3.829, 6.07, 5.84], [2.122, 2.226, 5.54], [4.523, 6.773, 11.396], [4.47, 0.58, 12.464], [5.762, 9.239, 5.75], [9.468, 8.94, 9.41], [5.534, 7.379, 18.418], [5.806, 5.721, 19.607], [2.45, 3.396, 13.526], [3.888, 9.522, 22.222], [0.386, 5.64, 23.702], [2.135, 1.685, 23.326], [4.007, 8.794, 18.154], [7.383, 4.278, 22.232], [7.32, 8.463, 18.641], [2.136, 6.937, 23.33], [9.126, 5.688, 21.75], [7.388, 8.085, 23.757], [9.124, 0.437, 21.739], [0.386, 8.083, 23.753], [3.984, 9.732, 20.001], [0.385, 4.274, 22.228], [8.872, 9.798, 18.184], [0.234, 10.193, 16.468], [5.827, 4.529, 17.997], [5.638, 8.407, 21.941], [3.722, 2.14, 15.71], [2.134, 5.687, 21.747], [8.779, 7.227, 17.813], [0.197, 8.819, 18.064], [7.383, 2.832, 23.755], [7.385, 9.524, 22.222], [9.132, 3.161, 21.938], [9.112, 0.705, 19.658], [9.135, 8.407, 21.938], [0.384, 9.522, 22.224], [7.38, 0.39, 23.696], [0.35, 7.09, 19.476], [9.329, 6.487, 15.886], [0.308, 9.852, 20.058], [9.131, 1.687, 23.324], [5.634, 3.161, 21.941], [2.106, 0.739, 19.665], [5.637, 5.689, 21.749], [0.363, 1.885, 19.741], [3.921, 9.668, 16.343], [9.159, 5.847, 19.552], [5.073, 0.707, 13.898], [3.887, 0.388, 23.695], [2.137, 3.158, 21.936], [0.386, 2.831, 23.748], [7.374, 3.165, 18.002], [5.633, 0.438, 21.737], [3.886, 8.082, 23.753], [3.871, 1.824, 19.789], [2.136, 8.408, 21.938], [7.48, 7.018, 20.017], [5.637, 6.936, 23.335], [7.341, 9.813, 20.17], [0.338, 3.147, 18.069], [5.633, 1.683, 23.325], [7.365, 1.859, 19.676], [2.906, 7.086, 18.304], [0.377, 0.39, 23.695], [5.622, 0.767, 19.605], [7.441, 4.5, 20.028], [1.969, 5.835, 19.639], [7.86, 5.356, 15.5], [3.891, 4.863, 19.969], [0.354, 4.55, 20.071], [7.382, 5.641, 23.712], [9.134, 6.938, 23.334], [3.882, 2.83, 23.755], [3.886, 4.274, 22.229], [2.132, 0.435, 21.742], [2.091, 1.925, 17.937], [3.885, 5.64, 23.704], [5.886, 9.886, 18.036], [0.644, 7.572, 16.658], [9.156, 8.065, 14.71], [0.421, 5.368, 15.413], [7.663, 10.204, 14.991], [5.222, 3.507, 13.968], [7.379, 2.47, 16.007], [9.237, 1.1, 15.863], [2.168, 6.148, 16.343], [3.893, 3.327, 17.949], [0.574, 3.786, 14.39], [5.616, 1.926, 17.845], [2.157, 0.553, 16.223], [5.708, 0.648, 15.894], [3.548, 4.642, 15.685], [2.101, 9.776, 18.216], [7.076, 3.915, 14.562], [1.868, 4.629, 17.975], [5.573, 3.618, 11.745], [8.387, 6.292, 12.472]]}, "structure_after_r2SCAN": {"cell_angstrom": [10.5, 10.5, 29.0], "elements": "O O Si O O O O Si O O O Si O O O Si O Si Si O O O O O O O Si O Si Si O O O Si O O Si O Si O Si O O O O Si O O Si O Si O O O O Si O O Si O O Si Si O O Si Si O Si Si O O O Hf O Hf O Hf Hf Hf Hf Hf O O O O O Hf O O O O O O O Hf O Hf O Hf O Hf O O Hf O Hf O Hf O O O Hf O O O O Hf O O O O O Hf O Hf Hf O O O Hf O Hf O O O O Hf O Hf O O O O O O O O O O Gd Gd Gd Mg O Gd Gd O O Mg O Gd O", "tags": "0111011001111001111101001101100101010000011001100000110001111011000011011112221212222212111212112221222111221211112221221212112112111111222221211111111111111111111", "positions_angstrom": [[8.967, 6.445, 8.286], [1.17, 9.532, 11.887], [2.137, 2.858, 11.905], [4.926, 6.84, 9.803], [9.405, 0.626, 8.172], [10.209, 4.385, 12.751], [9.172, 4.954, 10.393], [9.169, 3.607, 6.417], [5.308, 5.463, 5.458], [9.597, 5.57, 17.691], [7.785, 9.081, 12.477], [7.419, 7.6, 11.9], [3.123, 7.64, 11.591], [7.286, 8.563, 8.05], [1.901, 3.538, 7.699], [8.421, 9.671, 13.863], [7.333, 0.205, 9.695], [2.045, 4.339, 9.107], [8.945, 10.494, 9.558], [2.679, 9.525, 9.732], [4.008, 9.13, 7.539], [3.656, 4.654, 9.207], [6.119, 5.39, 7.891], [0.86, 5.498, 8.959], [3.761, 10.038, 12.057], [9.256, 2.926, 17.568], [3.455, 10.267, 8.534], [6.321, 2.731, 9.543], [2.646, 9.156, 11.299], [6.698, 5.622, 6.339], [3.082, 10.198, 5.377], [9.767, 0.638, 10.795], [2.336, 0.606, 7.71], [0.192, 0.335, 12.085], [7.866, 4.524, 5.992], [0.557, 3.188, 15.716], [9.377, 0.523, 6.545], [7.292, 7.122, 5.983], [1.704, 3.716, 6.096], [3.676, 7.601, 5.243], [1.979, 0.696, 6.115], [9.736, 10.608, 13.389], [5.822, 7.393, 12.192], [3.804, 6.419, 7.423], [4.608, 0.813, 9.057], [3.861, 4.094, 14.312], [5.793, 1.164, 11.504], [8.884, 2.026, 6.093], [8.414, 7.812, 8.96], [9.402, 3.874, 8.002], [4.685, 5.792, 8.614], [0.396, 0.261, 5.968], [1.694, 3.566, 10.516], [3.595, 2.212, 11.559], [2.661, 4.949, 5.533], [9.754, 5.168, 8.907], [0.123, 4.007, 5.735], [7.626, 4.082, 12.401], [6.041, 1.196, 9.817], [4.29, 5.278, 11.803], [7.616, 7.441, 10.315], [7.172, 8.71, 6.416], [8.945, 4.955, 12.002], [1.134, 1.651, 12.369], [8.358, 9.813, 6.047], [4.127, 9.036, 5.922], [3.829, 6.07, 5.84], [2.122, 2.226, 5.54], [4.516, 6.784, 11.396], [4.406, 0.976, 12.332], [5.762, 9.239, 5.75], [9.462, 8.941, 9.435], [5.707, 8.294, 18.156], [5.998, 6.644, 19.317], [2.479, 3.685, 13.316], [4.051, 10.512, 21.897], [0.549, 6.631, 23.377], [2.298, 2.676, 23.0], [4.139, 9.64, 17.926], [7.546, 5.268, 21.907], [7.45, 9.404, 18.376], [2.299, 7.928, 23.005], [9.289, 6.678, 21.425], [7.551, 9.076, 23.432], [9.286, 1.428, 21.414], [0.548, 9.074, 23.428], [4.117, 10.653, 19.721], [0.548, 5.265, 21.902], [9.023, 10.785, 17.772], [0.468, 10.799, 16.058], [5.945, 5.432, 17.734], [5.801, 9.398, 21.616], [3.807, 3.101, 15.601], [2.297, 6.677, 21.422], [8.866, 8.127, 17.631], [0.324, 9.643, 17.75], [7.546, 3.823, 23.43], [7.548, 10.514, 21.897], [9.295, 4.152, 21.613], [9.227, 1.707, 19.32], [9.298, 9.398, 21.613], [0.547, 10.513, 21.898], [7.543, 1.381, 23.371], [0.547, 8.021, 19.203], [9.397, 6.926, 15.927], [0.412, 10.793, 19.724], [9.294, 2.678, 22.999], [5.797, 4.152, 21.616], [2.224, 1.584, 19.342], [5.8, 6.68, 21.423], [0.491, 2.805, 19.396], [4.031, 10.386, 16.117], [9.33, 6.815, 19.313], [4.454, 1.258, 13.853], [4.05, 1.378, 23.37], [2.3, 4.149, 21.61], [0.549, 3.821, 23.422], [7.483, 4.118, 17.356], [5.796, 1.429, 21.412], [4.049, 9.073, 23.427], [4.036, 2.703, 19.473], [2.299, 9.398, 21.613], [7.614, 8.012, 19.779], [5.8, 7.927, 23.01], [7.532, 10.801, 19.842], [0.525, 3.988, 17.69], [5.796, 2.674, 23.0], [7.513, 2.85, 19.295], [3.073, 7.931, 17.962], [0.54, 1.381, 23.37], [5.83, 1.729, 19.28], [7.654, 5.511, 19.721], [2.122, 6.717, 19.313], [7.949, 5.464, 15.821], [4.048, 5.797, 19.694], [0.538, 5.504, 19.807], [7.545, 6.631, 23.387], [9.297, 7.929, 23.009], [4.045, 3.821, 23.429], [4.048, 5.265, 21.904], [2.295, 1.426, 21.417], [2.224, 2.725, 17.658], [4.048, 6.631, 23.379], [6.004, 10.803, 17.755], [0.613, 8.176, 16.49], [8.823, 8.417, 14.744], [0.487, 6.071, 15.13], [7.592, 10.748, 14.742], [5.337, 3.86, 13.728], [7.468, 2.986, 15.606], [9.326, 1.657, 15.681], [2.316, 7.011, 15.948], [4.035, 4.166, 17.79], [0.792, 4.439, 14.239], [5.806, 2.841, 17.492], [2.338, 1.343, 15.864], [5.751, 1.42, 15.591], [3.505, 5.544, 14.853], [2.222, 10.588, 17.943], [7.137, 4.441, 14.3], [2.055, 5.482, 17.628], [5.709, 3.683, 11.419], [8.419, 6.464, 12.531]]}, "run_times": ["melt and quench of 2 cells with the learned potential PET-MAD, 64 runs (163 atoms): 2,871 to 4,697 s each on 4 vCPUs (AMD EPYC).", "r²SCAN relaxation in VASP, 126 runs (163 atoms): 988 to 4,144 s each on 16 vCPUs (AMD EPYC, Intel Xeon).", "HSE06 single point in VASP, 4 runs (163 atoms): 1,244 to 1,640 s each on 16 vCPUs (AMD EPYC, Intel Xeon)."]}